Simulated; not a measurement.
{"formula": "Sc5Te4", "space_group": "I4/m", "property": "surface energy and work function", "of": {"face": "(3 1 0)", "termination": "Te, with Sc at 0.17 Å, Te at 1.03 Å and Sc at 1.96 Å beneath it as cut"}, "method": {"name": "r²SCAN+rVV10 on a slab", "program": "dft", "known_error": "In our r²SCAN tests on four faces of Fe and Ni, work functions were 0.25 to 1.0 eV too low, and Fe's mean surface energy matched measurement; other magnets' are untested."}, "notes": ["The slab was started in the crystal's magnetic order, and no other was tried at the face.", "The surface stress is rough: in our test on one face of a metal, it went from 0.8 to 1.9 N/m with the mesh and the thickness.", "The moments are sizes, for each element's outermost atoms, however deep those lie. Each is within a sphere whose radius is about 0.4 of its atom's shortest bond, so a change in that bond at the face changes the value by that alone.", "The cut isn't flat, but goes round some atoms.", "The cut breaks 8.6 Sc–Sc (3.62 Å) and 8.6 Sc–Te (2.91 Å) bonds per nm², for the two new faces together.", "The slab is bare and stoichiometric. A learned potential (PET-OMat) chose its cut and starting positions, from which r²SCAN+rVV10 relaxed it. A reconstruction may have been missed, and no other thickness was tried.", "The values leave out spin–orbit coupling.", "The remaining notes are on the crystal's structure and ground state.", "r²SCAN+rVV10 can give a metal moments that are too large, or that the real one lacks, and can choose the wrong order."], "caution": "The crystal's structure or ground state is in some doubt; see the notes after the results.", "values": {"surface_energy_J_per_m2": 0.64, "work_function_eV": 3.19, "tensile_surface_stress_averaged_over_directions_N_per_m": 0.2, "outer_atoms_move_out_from_slab_middle_A": {"Te": 0.07}, "moment_within_spheres_of_topmost_atoms_μB": {"Sc": 0.41}, "their_moment_within_spheres_in_the_crystal_μB": {"Sc": 0.52}}, "structure": {"cell": {"a": 10.86, "c": 4.074}, "sites": [["Sc", "2a", 0, 0, 0], ["Sc", "8h", 0.307, 0.3757, 0], ["Te", "8h", 0.0601, 0.2707, 0]], "relaxed_in": "r²SCAN+rVV10", "starting_structure": "a calculated one from the Alexandria database", "slab": {"atoms": 27, "thickness_A": 10.3, "surface_cell": {"a": 4.07, "b": 17.29, "gamma": 83.2}}}, "ground_state": {"method": "r²SCAN+rVV10", "program": "dft", "energy_above_hull_meV_per_atom": 68, "magnetic_order": "ferromagnetic", "kind_of_order_is_decided_in_this_method": false}, "notes_on_the_results": {"notes": ["The remaining notes are on the crystal's structure and ground state.", "The magnetic order is undecided, since the lowest states are too close to rank with confidence."]}, "run_times": {"this_property": ["The learned potential PET-OMat, first guess at the structure, which DFT may not use (9 atoms): 7 s on 4 vCPUs (Intel Xeon).", "The learned potential PET-OMat, screening and relaxations of candidate slabs, 3 runs (at most 96 atoms): from 33 s (1 face) to 4.5 min (14 faces) on 16 vCPUs, summing to 5.8 min.", "r²SCAN+rVV10 relaxation in a fixed cell (18 atoms, 45 k-points, spin-polarised, cell with vacuum, 7 steps): 7 s on one H100 GPU.", "r²SCAN+rVV10 relaxation in a fixed cell, 2 runs (spin-polarised, cell with vacuum): 87 s (18 atoms, 36 k-points, 6 steps) and 4.5 min (27 atoms, 27 k-points, 5 steps) on 16 vCPUs (Intel Xeon).", "r²SCAN+rVV10 single point, 4 runs (spin-polarised): from 2.2 min (18 atoms, 70 k-points, cell with vacuum) to 8.6 min (18 atoms, 98 k-points, cell with vacuum) on 4 vCPUs, summing to 22 min.", "r²SCAN+rVV10 single point (27 atoms, 56 k-points, spin-polarised, cell with vacuum): 70 s on 16 vCPUs (AMD EPYC).", "r²SCAN+rVV10 single point (9 atoms, 882 k-points, spin-polarised): 6 s on one H100 GPU.", "Together these used 4.9 vCPU-hours and 12 s of an H100.", "These runs were for 3 cuts of its faces together."]}}